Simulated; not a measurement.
{"material": "amorphous SiO₂/largely crystalline HfO₂ with an oxide layer of 75% P and 25% Ga", "family": "dipole layers between amorphous silica and largely crystalline hafnia", "design": {"dopant": "P", "codopant": "Ga", "share": 25}, "added_cations_1e14_per_cm2": {"Ga": 1.81, "P": 5.44}, "method": "Learned potentials made this structure. NEP89 quenched the two films, and PET-MAD relaxed them, and then, with every mass set to 25 u, melted the middle of the stack at 5000 K, held it at 3200 K for 4.5 ps, cooled it to 1400 K in 9 ps and then to 100 K, and relaxed it. r²SCAN at 500 eV (PAW, Γ point, dipole correction) then relaxed it for up to 12 steps, towards 0.12 eV/Å. Atoms tagged 0 stayed where the potentials put them, and those tagged 2 moved as one body. The undoped stacks' and crystalline oxides' values were calculated beforehand in the DFT code, with the same PAW files. A threshold shift is the vacuum step of a blank, which is the same stack with a layer of HfO₂, less this stack's. In trials with P alone, no chain of bonds joined the silica to the hafnia in 3 of 16 cells. The shift of such a cell is that of two separate faces with the oxide between them, and not of a bonded gate stack.", "check_against_measurements": "This method missed its check: for six elements, differences between mean shifts were 0.32 V off, where 0.25 was allowed and predicting no change gives 0.44. That supports a large change's direction, and not its size. The other quantities are unchecked. No measured shift was compared for Ga. No measured shift was compared for P.", "limits": "There is no silicon channel, gate metal or fixed charge, and the layer was put at the interface by hand. The potentials have no explicit long-range electrostatics. PET-MAD's energies favour large dipoles more than r²SCAN's do, so it probably exaggerates differences between layers. The slab's free faces can set its gap. The melt's height is fixed by an assumed volume for each oxide, which the added thickness mostly repeats.", "note": "This is one small glass. Its step scatters from glass to glass by 0.6 to 1.2 V, depending on the layer, so only the mean of many is a prediction. A state's shares are as the DFT code divides it among the atoms, and another division would give other shares.", "zero_of_the_shifts": "The blank only adds HfO₂ to HfO₂, which should shift nothing, yet its vacuum step lies 0.26 ± 0.05 V from that of the stack with no layer, for an unknown cause. So the zero of these shifts is unsure by about that much, and those from the blank were mostly more negative than the measured ones.", "threshold_shift_of_all_cells_V": {"mean": -0.287, "standard_error": 0.1, "cells": 124, "mean_from_the_stack_with_no_layer": -0.021}, "r2SCAN": {"vacuum_step_hafnia_less_silica_eV": -1.719, "slab_gap_eV": 4.019, "highest_filled_state_shares": {"O": 0.96, "Si": 0.03, "Hf": 0.01, "P": 0.0, "Ga": 0.0}, "lowest_empty_state_shares": {"O": 0.41, "Si": 0.0, "Hf": 0.57, "P": 0.0, "Ga": 0.01}, "threshold_shift_V": 0.111, "largest_force_left_eV_per_angstrom": 0.045, "dopants": {"Ga": {"effective_coordination_number": 3.94, "oxygen_bond_angstrom": 1.858, "share_of_its_oxygens_on_Si": 0.25, "share_of_its_oxygens_on_Hf": 0.12}, "P": {"effective_coordination_number": 3.91, "oxygen_bond_angstrom": 1.535, "share_of_its_oxygens_on_Si": 0.14, "share_of_its_oxygens_on_Hf": 0.55}}, "Si_O_Si_bridges": 44, "oxygens_on_one_Si": 8, "O_O_bonds": 0}, "structure_from_the_learned_potentials": {"cell_angstrom": [10.5, 10.5, 30.0], "elements": "O O O Si O Si O Si O O O Si Si O Si O Si O O Si O O O Si Si O O O Si Si O Si O Si O Si O Si O Si O O Si O Si O O O O Si O O O O O O O O O O Si O Si O Si O O O O O Si O Hf Hf O Hf O O O O O O Hf O Hf Hf O Hf O Hf O O O O O Hf Hf Hf O O Hf O Hf O O O O Hf Hf O O O Hf O O O Hf O O Hf O O O Hf O O O O O O Hf O Hf O O O Hf O O Hf O O Hf O O O O O O P Ga O Ga O P O O O O O O O O O P O O P P P", "tags": "11101001101000111110100100000011100101010110010010110101001111001000111022211212212212111122111211121212112121212212112221222121211121221212122111111111111111111111111111", "positions_angstrom": [[2.734, 5.787, 10.021], [3.863, 2.459, 12.103], [4.371, 0.831, 9.889], [3.048, 6.274, 8.534], [5.988, 6.32, 10.23], [3.704, 4.766, 6.069], [3.866, 1.414, 7.579], [4.074, 2.346, 10.489], [0.173, 7.798, 11.102], [5.513, 8.206, 5.454], [9.864, 5.42, 13.866], [8.765, 9.824, 6.387], [5.03, 0.634, 8.396], [2.208, 0.648, 5.63], [1.432, 8.724, 11.57], [6.205, 0.184, 11.849], [5.668, 7.464, 9.07], [8.389, 9.494, 11.238], [8.157, 1.768, 9.992], [8.962, 6.721, 6.578], [6.513, 7.984, 12.111], [8.94, 5.704, 7.858], [10.147, 10.12, 5.542], [2.59, 6.027, 11.617], [7.987, 1.631, 8.374], [7.657, 6.452, 5.608], [0.04, 3.918, 9.015], [5.44, 9.821, 7.505], [5.764, 9.775, 5.898], [8.961, 4.293, 8.654], [0.884, 9.712, 12.714], [6.765, 9.32, 11.231], [0.62, 1.327, 9.234], [3.611, 1.467, 5.979], [2.461, 5.691, 5.466], [7.17, 6.726, 11.284], [8.666, 0.412, 7.577], [7.029, 1.104, 12.927], [1.766, 6.825, 7.713], [0.772, 10.217, 9.157], [6.324, 6.992, 7.652], [7.973, 4.278, 10.019], [3.624, 3.707, 13.123], [6.371, 1.542, 8.446], [6.106, 6.777, 6.046], [8.276, 0.349, 13.55], [8.414, 3.063, 7.724], [5.112, 5.533, 5.643], [1.824, 9.643, 10.258], [1.471, 6.856, 6.104], [6.157, 8.908, 9.75], [9.878, 9.402, 9.302], [4.819, 0.511, 5.302], [1.228, 5.353, 12.06], [8.879, 8.308, 6.983], [3.78, 5.168, 12.411], [3.632, 4.993, 7.69], [3.628, 3.132, 5.656], [2.619, 7.647, 11.921], [0.4, 2.815, 11.402], [9.353, 8.432, 10.453], [8.357, 7.171, 10.237], [1.202, 9.896, 6.049], [1.726, 8.403, 5.569], [7.174, 2.95, 10.637], [1.096, 9.805, 7.653], [4.09, 7.516, 8.733], [7.354, 10.024, 5.57], [5.557, 3.118, 10.318], [2.628, 2.903, 9.871], [0.95, 2.79, 9.884], [10.402, 6.494, 5.836], [4.084, 9.415, 24.264], [9.34, 9.41, 24.276], [5.23, 0.662, 24.698], [0.406, 0.544, 19.505], [1.499, 4.176, 21.031], [0.304, 2.41, 22.879], [4.595, 6.676, 17.302], [5.556, 5.914, 22.879], [5.226, 4.165, 24.693], [9.162, 6.571, 19.184], [4.08, 5.912, 24.263], [8.086, 2.41, 22.693], [5.491, 3.428, 19.44], [1.422, 0.662, 23.161], [6.798, 3.978, 20.988], [0.518, 7.593, 18.774], [1.853, 0.183, 18.14], [8.626, 6.414, 16.92], [0.307, 9.412, 22.88], [8.082, 5.914, 22.692], [9.461, 0.638, 21.008], [9.84, 2.194, 19.119], [4.04, 4.252, 20.561], [1.416, 7.661, 23.157], [0.442, 3.855, 13.067], [2.746, 2.612, 20.574], [1.419, 7.463, 20.875], [2.79, 0.667, 24.636], [8.168, 9.571, 20.668], [10.484, 7.656, 24.691], [0.021, 4.164, 18.908], [5.226, 7.662, 24.694], [6.419, 2.722, 16.022], [6.98, 0.725, 21.085], [8.044, 0.662, 24.654], [2.624, 5.918, 20.575], [4.081, 2.412, 24.265], [1.691, 0.903, 20.944], [2.829, 5.909, 22.674], [9.233, 4.255, 20.472], [1.418, 4.16, 23.158], [2.835, 9.423, 22.676], [7.147, 2.349, 18.802], [5.562, 9.415, 22.884], [8.336, 2.297, 20.592], [9.32, 7.921, 13.366], [2.787, 4.163, 24.632], [9.338, 2.408, 24.275], [0.301, 5.909, 22.875], [1.76, 2.928, 18.746], [8.041, 7.663, 24.649], [6.672, 4.163, 23.175], [10.483, 4.159, 24.693], [9.135, 1.61, 16.592], [2.834, 2.41, 22.675], [10.42, 0.048, 15.157], [2.787, 7.664, 24.626], [7.268, 7.686, 21.035], [7.861, 5.826, 20.523], [1.412, 5.715, 18.909], [9.336, 5.908, 24.274], [1.075, 1.999, 16.228], [8.04, 4.161, 24.649], [8.09, 9.42, 22.693], [2.67, 1.729, 17.393], [10.488, 0.659, 24.696], [9.491, 4.668, 17.338], [6.676, 0.663, 23.178], [4.123, 1.964, 19.164], [5.56, 2.412, 22.885], [6.671, 7.663, 23.176], [9.959, 9.235, 19.452], [7.125, 7.984, 17.26], [6.572, 10.458, 16.792], [7.003, 9.696, 19.059], [6.672, 5.424, 16.576], [7.885, 5.924, 12.529], [3.954, 7.756, 18.296], [7.415, 1.63, 17.108], [5.85, 1.279, 14.097], [9.779, 9.776, 13.57], [4.131, 1.685, 15.904], [10.264, 1.524, 15.535], [4.796, 3.543, 14.313], [10.026, 2.466, 14.366], [4.876, 9.006, 17.976], [8.077, 6.617, 14.998], [6.278, 5.544, 19.014], [4.72, 4.244, 17.71], [10.245, 7.518, 16.988], [2.536, 8.055, 17.946], [2.216, 3.529, 13.863], [5.282, 2.297, 15.102], [7.286, 2.577, 12.238], [4.109, 7.172, 19.685], [8.828, 6.516, 13.689], [6.484, 9.254, 17.724], [5.607, 5.486, 17.585]]}, "structure_after_r2SCAN": {"cell_angstrom": [10.5, 10.5, 30.0], "elements": "O O O Si O Si O Si O O O Si Si O Si O Si O O Si O O O Si Si O O O Si Si O Si O Si O Si O Si O Si O O Si O Si O O O O Si O O O O O O O O O O Si O Si O Si O O O O O Si O Hf Hf O Hf O O O O O O Hf O Hf Hf O Hf O Hf O O O O O Hf Hf Hf O O Hf O Hf O O O O Hf Hf O O O Hf O O O Hf O O Hf O O O Hf O O O O O O Hf O Hf O O O Hf O O Hf O O Hf O O O O O O P Ga O Ga O P O O O O O O O O O P O O P P P", "tags": "11101001101000111110100100000011100101010110010010110101001111001000111022211212212212111122111211121212112121212212112221222121211121221212122111111111111111111111111111", "positions_angstrom": [[2.7, 5.804, 10.021], [3.84, 2.476, 12.093], [4.363, 0.834, 9.889], [3.048, 6.274, 8.534], [5.963, 6.316, 10.235], [3.704, 4.766, 6.069], [3.866, 1.414, 7.579], [4.058, 2.352, 10.478], [0.133, 7.79, 11.103], [5.513, 8.206, 5.454], [9.81, 5.436, 13.863], [8.765, 9.824, 6.387], [5.03, 0.634, 8.396], [2.208, 0.648, 5.63], [1.38, 8.728, 11.58], [6.145, 0.186, 11.853], [5.666, 7.461, 9.068], [8.364, 9.501, 11.268], [8.143, 1.762, 9.998], [8.962, 6.721, 6.578], [6.467, 8.0, 12.114], [8.94, 5.704, 7.858], [10.147, 10.12, 5.542], [2.528, 6.033, 11.615], [7.987, 1.631, 8.374], [7.657, 6.452, 5.608], [0.04, 3.918, 9.015], [5.44, 9.821, 7.505], [5.764, 9.775, 5.898], [8.961, 4.293, 8.654], [0.786, 9.708, 12.709], [6.733, 9.334, 11.237], [0.606, 1.324, 9.231], [3.611, 1.467, 5.979], [2.461, 5.691, 5.466], [7.124, 6.735, 11.3], [8.666, 0.412, 7.577], [6.919, 1.124, 12.948], [1.766, 6.825, 7.713], [0.753, 10.216, 9.155], [6.324, 6.992, 7.652], [7.969, 4.269, 10.021], [3.55, 3.711, 13.112], [6.371, 1.542, 8.446], [6.106, 6.777, 6.046], [8.158, 0.363, 13.584], [8.414, 3.063, 7.724], [5.112, 5.533, 5.643], [1.791, 9.637, 10.269], [1.471, 6.856, 6.104], [6.158, 8.906, 9.747], [9.852, 9.413, 9.318], [4.819, 0.511, 5.302], [1.163, 5.349, 12.045], [8.879, 8.308, 6.983], [3.707, 5.179, 12.422], [3.632, 4.993, 7.69], [3.628, 3.132, 5.656], [2.556, 7.647, 11.948], [0.377, 2.801, 11.4], [9.318, 8.438, 10.462], [8.321, 7.177, 10.268], [1.202, 9.896, 6.049], [1.726, 8.403, 5.569], [7.15, 2.944, 10.629], [1.096, 9.805, 7.653], [4.09, 7.516, 8.733], [7.354, 10.024, 5.57], [5.535, 3.126, 10.301], [2.61, 2.909, 9.87], [0.936, 2.786, 9.882], [10.402, 6.494, 5.836], [3.804, 9.494, 24.318], [9.061, 9.489, 24.33], [4.95, 0.741, 24.752], [0.156, 0.625, 19.55], [1.244, 4.249, 21.078], [0.024, 2.489, 22.933], [4.376, 6.735, 17.368], [5.276, 5.993, 22.933], [4.947, 4.244, 24.747], [8.952, 6.642, 19.27], [3.8, 5.991, 24.317], [7.806, 2.49, 22.747], [5.258, 3.489, 19.469], [1.142, 0.741, 23.215], [6.531, 4.046, 21.034], [0.297, 7.676, 18.837], [1.645, 0.255, 18.224], [8.427, 6.472, 16.968], [0.027, 9.491, 22.935], [7.802, 5.993, 22.746], [9.205, 0.726, 21.061], [9.598, 2.28, 19.178], [3.791, 4.322, 20.587], [1.136, 7.74, 23.211], [0.368, 3.856, 13.05], [2.498, 2.684, 20.617], [1.182, 7.526, 20.945], [2.51, 0.746, 24.69], [7.932, 9.65, 20.732], [10.204, 7.736, 24.745], [-0.198, 4.238, 19.0], [4.946, 7.742, 24.748], [6.309, 2.767, 16.026], [6.717, 0.794, 21.133], [7.765, 0.742, 24.708], [2.389, 5.987, 20.63], [3.801, 2.491, 24.32], [1.412, 0.999, 21.006], [2.549, 5.988, 22.728], [8.976, 4.326, 20.541], [1.138, 4.239, 23.213], [2.555, 9.502, 22.73], [6.919, 2.411, 18.826], [5.282, 9.494, 22.938], [8.083, 2.375, 20.642], [9.229, 7.926, 13.39], [2.507, 4.242, 24.686], [9.058, 2.487, 24.33], [0.022, 5.988, 22.93], [1.544, 2.992, 18.781], [7.761, 7.742, 24.703], [6.392, 4.242, 23.229], [10.203, 4.238, 24.747], [8.987, 1.564, 16.606], [2.554, 2.489, 22.729], [10.328, 0.091, 15.118], [2.507, 7.743, 24.68], [7.013, 7.764, 21.08], [7.614, 5.907, 20.566], [1.189, 5.797, 18.97], [9.056, 5.987, 24.329], [0.917, 2.026, 16.261], [7.76, 4.24, 24.703], [7.81, 9.499, 22.747], [2.485, 1.771, 17.447], [10.208, 0.738, 24.75], [9.274, 4.73, 17.428], [6.396, 0.742, 23.232], [3.892, 2.023, 19.23], [5.281, 2.492, 22.939], [6.391, 7.742, 23.23], [9.742, 9.307, 19.538], [6.927, 8.046, 17.293], [6.359, 10.518, 16.812], [6.88, 9.796, 19.056], [6.45, 5.517, 16.572], [7.808, 5.926, 12.558], [3.76, 7.818, 18.37], [7.265, 1.675, 17.141], [5.724, 1.306, 14.112], [9.667, 9.795, 13.545], [4.004, 1.748, 15.957], [10.121, 1.545, 15.539], [4.688, 3.569, 14.331], [9.891, 2.521, 14.396], [4.708, 9.056, 18.079], [8.013, 6.598, 15.023], [6.08, 5.599, 19.027], [4.533, 4.29, 17.716], [10.032, 7.582, 17.058], [2.345, 8.138, 18.029], [2.13, 3.508, 13.833], [5.158, 2.325, 15.129], [7.218, 2.579, 12.238], [3.901, 7.226, 19.76], [8.763, 6.517, 13.707], [6.299, 9.325, 17.754], [5.404, 5.546, 17.6]]}, "run_times": ["melt and quench of 2 cells with the learned potential PET-MAD, 64 runs (170 atoms): 2,056 to 5,456 s each on 4 vCPUs (AMD EPYC, Intel Xeon).", "r²SCAN relaxation, 127 runs (170 atoms): 117 to 1,226 s each on 16 vCPUs (AMD EPYC, Intel Xeon).", "HSE06 single point, 4 runs (170 atoms): 515 to 1,251 s each on 16 vCPUs (AMD EPYC, Intel Xeon)."]}